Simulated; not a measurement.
{"fragment": "BH2Cl", "formula": "BH2Cl", "face": "Co(0001)", "about": "Part of a network of reactions for the thermal atomic layer deposition of Co on itself. The slab was cut from the crystal at rev-vdW-DF2's lattice (a = 2.478, c = 4.003 Å), and is 6.0 Å thick, with its lowest 50% of atoms held. It's a magnet in rev-vdW-DF2, with up to 1.7 μB on an atom, and the learned potentials that proposed its structures take no spin. In rev-vdW-DF2's tests of this slab with Cl, CO and an adatom, a finer k-mesh than the energies' moved an energy of adsorption by up to 0.02 eV (1.2%), a wider cell (where the site was the same) by 0.01 eV (0.7%), and more held layers by 0.02 eV (0.9%), where the percentages are of those energies' mean size. r²SCAN+rVV10 makes the clean slab a stronger magnet than rev-vdW-DF2 does (1.80 μB an atom against 1.67), and can stand apart on it: counted from CH₄ and H₂, it puts a C atom 0.67 eV higher, against at most 0.13 on the pure metals without spin.", "method": "Plane-wave PAW DFT. rev-vdW-DF2 made the structures and vibrations, from starts that learned potentials proposed, and r²SCAN+rVV10, optB88-vdW and RPBE are single points on those structures. optB88-vdW is close kin to rev-vdW-DF2, so their agreement shows little, and RPBE has no dispersion, so it binds large fragments too weakly. A star marks what is adsorbed. Each fragment is alone in its cell on a clean face, where a film that grows is crowded and rough. Energies are electronic, with no zero-point energy unless they say so. The slab is Co64, with its lowest 32 atoms held, in a cell of 0.85 nm² by 22.5 Å, with a dipole correction. Its k-mesh is 2×2 shifted for structures and 3×3 shifted for energies, which are extrapolated from a Gaussian smearing of 0.2 eV. Each energy had a search for lower electronic states. rev-vdW-DF2's also tested for a magnet, and the other methods have spin only where it found one. Free molecules and solids were relaxed in rev-vdW-DF2 too, in cells and meshes of their own, and each method has one cutoff for them and the slab. Atoms count as bonded within 1.22 times the sum of their covalent radii plus 0.1 Å, and hollows of different stacking aren't told apart. Wavenumbers are with the slab held still, so by the reduced mass the stretch of a bond to one of its atoms is too low, by up to about half where that atom is much the lighter.", "search": "The learned potential PET-MAD relaxed 40 starts, which were made by docking it at random sites. It then tried 16 changes to the lowest. Another learned potential relaxed 96 more starts. DFT relaxed 3 of the proposed structures.", "known_errors": ["Against 9 binding energies of H, O and small molecules on Ru, Rh and Ir, derived from measurements, the mean absolute error was 0.33 eV (29% of the mean size) in rev-vdW-DF2, 0.49 (43%) in r²SCAN+rVV10, 0.33 (29%) in optB88-vdW and 0.29 (25%) in RPBE. In rev-vdW-DF2, all of them were too strong. RPBE's error is mostly that of NH₃ and two alkanes, which it binds too weakly or not at all. In rev-vdW-DF2, 7 differences between them of over 0.2 eV (0.61 on average) were 25% off, and 100% had the right sign. So rev-vdW-DF2 missed our pass mark (0.2 eV and 25%, with differences under 50% off and 85% right in sign). Trends between faces are barely tested. No measured case had a halogen, a precursor or a large ligand, or was on Mo or a compound.", "A random 75 early fragments were searched again, about three times as hard and from another seed. In rev-vdW-DF2 that found a state over 0.1 eV lower (3% of a mean formation energy) in 6 of them, by at most 0.8 eV. The larger ones among them had had about 50 to 65 starts on PET-MAD, where later ones have 112."], "first_starts_that_became_something_else_on_PET-MAD": {"BH2* + Cl*": 8, "BCl* + 2 H*": 3}, "adsorption_energy_eV": {"reaction": "BH2Cl(g) → BH2Cl*", "rev-vdW-DF2": -2.02, "r²SCAN+rVV10": -2.19, "optB88-vdW": -1.86, "RPBE": -1.12, "range": "1.07 eV, 60% of their mean size (0.33 eV without RPBE)", "signs": "agree"}, "formation_energy_eV": {"reaction": "BH3(g) + HCl(g) → BH2Cl* + H2(g)", "rev-vdW-DF2": -2.97, "r²SCAN+rVV10": -3.14, "optB88-vdW": -2.82, "RPBE": -2.0, "range": "1.14 eV, 42% of their mean size (0.32 eV without RPBE)", "signs": "agree"}, "desorption": {"about": "Whole, by detailed balance with an ideal gas, assuming that every collision sticks with no barrier, on 15 sites a nm². It may react sooner. The adsorbate's atoms vibrate harmonically on a rigid slab, with imaginary modes and those under 50 cm⁻¹ raised to that, which understates the entropy of what is loosely bound.", "°C": [200, 300, 400], "rev-vdW-DF2_zero_point_change_on_adsorbing_eV": 0.01, "free_energy_of_adsorption_at_10_Pa_eV": {"rev-vdW-DF2": [-0.77, -0.51, -0.25], "r²SCAN+rVV10": [-0.94, -0.68, -0.43], "optB88-vdW": [-0.62, -0.36, -0.1], "RPBE": [0.13, 0.39, 0.64]}, "log10_rate_constant_per_s": {"rev-vdW-DF2": [-4.1, -0.5, 2.1], "r²SCAN+rVV10": [-6.0, -2.0, 0.8], "optB88-vdW": [-2.5, 0.9, 3.2], "RPBE": [5.4, 7.4, 8.8], "range": [11.4, 9.4, 8.0], "range_without_RPBE": [3.5, 2.9, 2.4]}}, "in_rev-vdW-DF2": {"bonded": "B to 3 Co; H to 1 Co (×2); Cl to 1 Co", "bonds_to_the_slab_Å": {"B1–Co(s)": [2.04, 2.04, 2.15], "H2–Co(s)": [1.72], "H3–Co(s)": [1.71], "Cl4–Co(s)": [2.4]}, "own_bonds_Å": {"B1–H2": 1.29, "B1–H3": 1.29, "B1–Cl4": 1.86}, "bader_charge_e": -0.44, "bader_charges_e": {"B1": 1.08, "H2": -0.46, "H3": -0.46, "Cl4": -0.6}, "work_function_eV": {"clean": 5.21, "with_it": 5.01}, "d_band_centre_of_the_bonded_atoms_when_clean_eV": -1.39, "moment_of_the_cell_μB": {"clean": 106.89, "with_it": 105.95}, "largest_move_of_a_slab_atom_Å": 0.09, "wavenumbers_cm-1": "79 99 187 359 392 619 630 834 1046 1218 1857 1915", "structure_Å": "B1 0.00 0.00 1.52; H2 1.12 -0.61 1.76; H3 0.03 1.27 1.76; Cl4 -1.38 -0.79 2.48; Co(s) -1.39 -0.80 0.08; Co(s) -0.11 1.42 0.06; Co(s) 1.17 -0.81 0.06"}, "run_times": ["a search for a fragment's poses with the learned potential PET-MAD (68 atoms): 173 s on 16 vCPUs (Intel Xeon).", "relaxations with a learned potential, and not DFT (68 atoms): 12 s on one shared H100.", "rev-vdW-DF2 relaxation of a slab, 4 runs (64 to 68 atoms): 82 to 143 s each on 16 vCPUs (AMD EPYC, Intel Xeon).", "rev-vdW-DF2 single point on a slab, with a search for lower electronic states, 3 runs (64 to 68 atoms): 138 to 294 s each on 16 vCPUs (Intel Xeon).", "r²SCAN+rVV10 single point on a slab, with a search for lower electronic states, 2 runs (64 to 68 atoms): 241 to 615 s each on 16 vCPUs (AMD EPYC, Intel Xeon).", "optB88-vdW single point on a slab, with a search for lower electronic states, 2 runs (64 to 68 atoms): 155 to 277 s each on 16 vCPUs (AMD EPYC, Intel Xeon).", "RPBE single point on a slab, with a search for lower electronic states, 2 runs (64 to 68 atoms): 124 to 127 s each on 16 vCPUs (AMD EPYC).", "rev-vdW-DF2 force constants of an adsorbate by finite differences in the DFT code (68 atoms): 936 s on 16 vCPUs (Intel Xeon)."]}